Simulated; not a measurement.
{"material": "Ag(111) on Mo₂C(111) (ζ-Fe₂N structure)", "family": "metal films on conducting carbides and nitrides", "design": {"metal": "Ag(111)", "substrate": "Mo2C(111)"}, "interface": "Ag(111) on Mo₂C(111) (ζ-Fe₂N structure)", "metal_structure": "fcc", "model": "A clean film on a clean face, at 0 K. It is strained to a common cell with at least six of its atoms to a layer, and never to a smaller one or a multiple of that, even where the two lattices match, so it usually meets the face at many different sites. The work of adhesion is the work to part them, or twice the metal's surface energy if that is less. The contact angle follows from it by the Young–Dupré equation.", "method": "r²SCAN+rVV10 with PAW at 450 eV, in the DFT code. The learned potential PET-MAD searched for the face's reconstruction and the film's placing, and DFT relaxed the lowest that it found, with the ceramic's lower half held and the film's outer layers rigid. There is no dipole correction. Each material's crystal and surface energy, and an insulator's band edges, were calculated once beforehand, and aren't among this design's timed runs.", "check_against_measurements": {"summary": "The work of adhesion was compared with published wetting, mostly read at second hand (Samsonov 1980, Xiao 1996, Nicholas 1998, Frage 2002, and others). Nearly all is of liquid drops, whose works were divided by 0.78, the median ratio of the liquids' measured tensions to the calculated surface energies. Only six pairs on these crystals were scored, too few for a verdict. Changes between Ag, Cu, Co and Ni on TiN were 0.89 J/m² off, against 1.68 for predicting none. The one change of substrate was 2.7 J/m² off, against a single doubtful angle for Co on ZrN, so the least change is supported only for a change of metal. On TiN and TiC, Ag, Cu, Co and Sn came out 0.5 to 1.2 J/m² too high. Pairs that reacted in the laboratory or were disputed were left out, though some are allowed here, such as Co on TiC. The angle was not scored, and the height is unchecked. Those six are all on the rock salt structure. Two that were found later, Cu on Mo₂C and Ag on Ti₂SnC, were missed by 0.1 and 0.2 J/m². The second was calculated to wet fully, so its value is just twice silver's surface energy. The other structures are unchecked, as are films of Sb, Bi and compounds.", "properties": {"work of adhesion": {"bar": "missed, with an error in a change of 1.30 J/m² where at most 0.45 was allowed, on 4 independent changes where 8 were needed", "least_change_taken_as_resolved": "1.5 J/m²"}}}, "work_of_adhesion_J_per_m2": 2.37, "work_to_part_J_per_m2": 2.37, "work_to_part_before_sides_relax_J_per_m2": 2.72, "work_to_part_by_PET_MAD_J_per_m2": 1.74, "given_back_as_sides_relax_J_per_m2": {"film": 0.26, "ceramic": 0.08}, "contact_angle_degrees": 24, "metal_surface_energy_J_per_m2": 1.24, "ceramic_surface_energy_mean_of_both_faces_J_per_m2": 3.09, "first_layer_above_highest_ceramic_atom_angstrom": 1.68, "first_layer_to_nearest_ceramic_atom": {"Ag–Mo": {"least_angstrom": 2.59, "mean_angstrom": 2.86, "film_atoms": 13, "film_atoms_near_the_least": 9, "near_means_within_angstrom": 0.35}, "Ag–C": {"least_angstrom": 2.34, "mean_angstrom": 3.09, "film_atoms": 13, "film_atoms_near_the_least": 4, "near_means_within_angstrom": 0.35}}, "in_the_top_angstrom_of_a_cell_of_the_bare_face": "3 Mo and 2 C", "area_angstrom2": 98.0, "film_principal_strains": [0.0649, -0.0161], "angle_as_laid_between_film_shortest_in_plane_bond_and_face_shortest_repeat_degrees": 10.2, "k_mesh": [4, 2, 1], "crystals": ["Mo₂C is indexed in Pbcn, with a = 4.718 Å, b = 6.040 Å, c = 5.197 Å, as DFT relaxed it. It started from the Materials Project's entry mp-1552, which PET-MAD relaxed first."], "structure_relaxed_by_PET_MAD": {"cell_angstrom": [[-3.171, 6.978, 0.0], [-10.868, -6.978, 0.0], [0.0, 0.0, 28.31]], "elements": ["Mo", "Mo", "Mo", "Mo", "Mo", "Mo", "C", "C", "C", "C", "Mo", "Mo", "Mo", "Mo", "C", "C", "C", "C", "Mo", "Mo", "Mo", "Mo", "Mo", "Mo", "Mo", "Mo", "Mo", "Mo", "Mo", "Mo", "C", "C", "C", "C", "Mo", "Mo", "Mo", "Mo", "C", "C", "C", "C", "Mo", "Mo", "Mo", "Mo", "Mo", "Mo", "Mo", "Mo", "Mo", "Mo", "Mo", "Mo", "C", "C", "C", "C", "Mo", "Mo", "Mo", "Mo", "C", "C", "C", "C", "Mo", "Mo", "Mo", "Mo", "Mo", "Mo", "Ag", "Ag", "Ag", "Ag", "Ag", "Ag", "Ag", "Ag", "Ag", "Ag", "Ag", "Ag", "Ag", "Ag", "Ag", "Ag", "Ag", "Ag", "Ag", "Ag", "Ag", "Ag", "Ag", "Ag", "Ag", "Ag", "Ag", "Ag", "Ag", "Ag", "Ag", "Ag", "Ag", "Ag", "Ag", "Ag", "Ag", "Ag", "Ag", "Ag", "Ag", "Ag", "Ag", "Ag", "Ag", "Ag", "Ag", "Ag", "Ag", "Ag", "Ag", "Ag"], "positions_angstrom": [[-4.272, 0.836, 5.5], [-11.291, 0.836, 5.5], [-1.466, 0.463, 6.064], [-8.486, 0.463, 6.064], [-6.262, -1.49, 6.278], [-13.281, -1.49, 6.278], [-2.832, 2.102, 6.064], [-9.851, 2.102, 6.064], [-4.445, 5.328, 6.086], [-8.293, -1.649, 6.086], [-3.3, -1.716, 6.608], [-10.319, -1.716, 6.608], [-4.332, 3.382, 6.91], [-8.18, -3.595, 6.91], [-6.412, 3.217, 6.891], [-10.26, -3.76, 6.891], [-4.776, -0.235, 7.039], [-11.796, -0.235, 7.039], [-1.436, 3.144, 7.264], [-8.456, 3.144, 7.264], [-6.292, 1.204, 7.472], [-10.14, -5.774, 7.472], [-3.293, 0.91, 8.03], [-10.313, 0.91, 8.03], [-4.332, 6.031, 8.271], [-8.18, -0.946, 8.271], [-5.282, -1.238, 8.809], [-12.301, -1.238, 8.809], [-6.242, 3.809, 9.06], [-10.09, -3.168, 9.06], [-6.734, 0.193, 9.286], [-10.583, -6.784, 9.286], [-5.149, -3.296, 9.286], [-12.168, -3.296, 9.286], [-3.379, 3.549, 9.51], [-7.227, -3.429, 9.51], [-1.134, 1.66, 9.876], [-8.149, 1.665, 9.878], [-3.214, 1.515, 10.082], [-10.23, 1.515, 10.073], [-4.819, 4.972, 10.083], [-8.668, -1.998, 10.067], [-5.293, 1.377, 10.294], [-9.14, -5.608, 10.277], [-3.082, -0.544, 10.554], [-10.101, -0.541, 10.556], [-3.379, 6.143, 11.067], [-7.223, -0.834, 11.054], [-5.054, -2.671, 11.294], [-12.069, -2.696, 11.314], [-5.204, 3.948, 11.908], [-9.063, -3.039, 11.871], [-3.051, 1.992, 12.12], [-10.089, 2.007, 12.103], [-3.54, -1.567, 12.315], [-10.566, -1.586, 12.308], [-5.109, 1.924, 12.407], [-8.958, -5.063, 12.384], [-7.185, 1.807, 12.543], [-11.016, -5.204, 12.555], [-5.064, -0.114, 12.772], [-12.059, -0.117, 12.755], [-3.206, 6.771, 13.226], [-7.09, -0.165, 13.204], [-1.652, 3.117, 13.179], [-8.735, 3.146, 13.142], [-2.08, -0.351, 13.176], [-9.124, -0.335, 13.176], [-3.01, 4.682, 13.391], [-6.942, -2.264, 13.381], [-4.123, -2.668, 13.874], [-11.022, -2.7, 13.898], [-8.027, 0.578, 15.734], [-9.093, 5.509, 15.912], [-7.161, 3.15, 16.211], [-10.962, 0.003, 15.57], [-8.824, -2.112, 15.656], [-10.009, 2.706, 15.611], [-12.589, -2.272, 16.018], [-12.975, 2.24, 15.591], [-15.426, -2.91, 15.634], [-13.105, -4.966, 15.355], [-14.347, -0.167, 15.636], [-15.966, -5.674, 15.61], [-17.208, -0.717, 15.801], [-8.691, 2.329, 18.219], [-6.483, 0.297, 18.105], [-7.566, 5.092, 18.206], [-11.552, 1.898, 18.002], [-9.511, -0.33, 18.054], [-10.608, 4.552, 18.119], [-12.522, -0.678, 18.167], [-10.483, -2.953, 17.921], [-15.446, -1.322, 18.081], [-13.471, -3.529, 18.184], [-14.606, 1.387, 17.976], [-16.284, -4.045, 18.207], [-14.351, -6.165, 18.087], [-8.996, 4.077, 20.457], [-6.94, 1.93, 20.457], [-4.884, -0.217, 20.457], [-11.992, 3.54, 20.457], [-9.936, 1.393, 20.457], [-7.88, -0.754, 20.457], [-12.932, 0.856, 20.457], [-10.876, -1.291, 20.457], [-15.928, 0.32, 20.457], [-13.872, -1.828, 20.457], [-11.816, -3.974, 20.457], [-16.868, -2.364, 20.457], [-14.812, -4.511, 20.457], [-8.252, 0.856, 22.81], [-9.368, 5.687, 22.81], [-7.312, 3.54, 22.81], [-11.248, 0.32, 22.81], [-9.192, -1.827, 22.81], [-10.308, 3.003, 22.81], [-12.188, -2.364, 22.81], [-13.304, 2.466, 22.81], [-15.184, -2.901, 22.81], [-13.128, -5.048, 22.81], [-14.244, -0.217, 22.81], [-16.124, -5.584, 22.81], [-17.24, -0.754, 22.81]]}, "structure_relaxed_by_DFT": {"cell_angstrom": [[-3.171, 6.978, 0.0], [-10.868, -6.978, 0.0], [0.0, 0.0, 28.31]], "elements": ["Mo", "Mo", "Mo", "Mo", "Mo", "Mo", "C", "C", "C", "C", "Mo", "Mo", "Mo", "Mo", "C", "C", "C", "C", "Mo", "Mo", "Mo", "Mo", "Mo", "Mo", "Mo", "Mo", "Mo", "Mo", "Mo", "Mo", "C", "C", "C", "C", "Mo", "Mo", "Mo", "Mo", "C", "C", "C", "C", "Mo", "Mo", "Mo", "Mo", "Mo", "Mo", "Mo", "Mo", "Mo", "Mo", "Mo", "Mo", "C", "C", "C", "C", "Mo", "Mo", "Mo", "Mo", "C", "C", "C", "C", "Mo", "Mo", "Mo", "Mo", "Mo", "Mo", "Ag", "Ag", "Ag", "Ag", "Ag", "Ag", "Ag", "Ag", "Ag", "Ag", "Ag", "Ag", "Ag", "Ag", "Ag", "Ag", "Ag", "Ag", "Ag", "Ag", "Ag", "Ag", "Ag", "Ag", "Ag", "Ag", "Ag", "Ag", "Ag", "Ag", "Ag", "Ag", "Ag", "Ag", "Ag", "Ag", "Ag", "Ag", "Ag", "Ag", "Ag", "Ag", "Ag", "Ag", "Ag", "Ag", "Ag", "Ag", "Ag", "Ag", "Ag", "Ag"], "positions_angstrom": [[-4.272, 0.836, 5.5], [-11.291, 0.836, 5.5], [-1.466, 0.463, 6.064], [-8.486, 0.463, 6.064], [-6.262, -1.49, 6.278], [-13.281, -1.49, 6.278], [-2.832, 2.102, 6.064], [-9.851, 2.102, 6.064], [-4.445, 5.328, 6.086], [-8.293, -1.649, 6.086], [-3.3, -1.716, 6.608], [-10.319, -1.716, 6.608], [-4.332, 3.382, 6.91], [-8.18, -3.595, 6.91], [-6.412, 3.217, 6.891], [-10.26, -3.76, 6.891], [-4.776, -0.235, 7.039], [-11.796, -0.235, 7.039], [-1.436, 3.144, 7.264], [-8.456, 3.144, 7.264], [-6.292, 1.204, 7.472], [-10.14, -5.774, 7.472], [-3.293, 0.91, 8.03], [-10.313, 0.91, 8.03], [-4.332, 6.031, 8.271], [-8.18, -0.946, 8.271], [-5.282, -1.238, 8.809], [-12.301, -1.238, 8.809], [-6.242, 3.809, 9.06], [-10.09, -3.168, 9.06], [-6.734, 0.193, 9.286], [-10.583, -6.784, 9.286], [-5.149, -3.296, 9.286], [-12.168, -3.296, 9.286], [-3.379, 3.549, 9.51], [-7.227, -3.429, 9.51], [-1.127, 1.66, 9.872], [-8.14, 1.664, 9.882], [-3.208, 1.526, 10.09], [-10.226, 1.523, 10.081], [-4.828, 4.962, 10.088], [-8.678, -2.006, 10.073], [-5.304, 1.382, 10.322], [-9.151, -5.599, 10.309], [-3.096, -0.545, 10.539], [-10.12, -0.549, 10.542], [-3.363, 6.13, 11.05], [-7.221, -0.84, 11.051], [-5.055, -2.66, 11.288], [-12.057, -2.67, 11.292], [-5.249, 3.959, 11.879], [-9.096, -3.026, 11.842], [-3.076, 2.012, 12.135], [-10.102, 2.021, 12.115], [-3.573, -1.547, 12.294], [-10.593, -1.577, 12.304], [-5.138, 1.939, 12.439], [-8.977, -5.042, 12.414], [-7.216, 1.82, 12.517], [-11.039, -5.168, 12.525], [-5.107, -0.104, 12.794], [-12.093, -0.096, 12.771], [-3.257, 6.786, 13.191], [-7.142, -0.166, 13.195], [-1.662, 3.156, 13.19], [-8.747, 3.152, 13.201], [-2.128, -0.296, 13.149], [-9.174, -0.31, 13.17], [-3.05, 4.674, 13.339], [-6.981, -2.286, 13.341], [-4.13, -2.619, 13.865], [-11.044, -2.657, 13.909], [-7.986, 0.578, 15.623], [-9.083, 5.561, 15.805], [-7.178, 3.111, 16.132], [-10.939, -0.014, 15.507], [-8.794, -2.106, 15.558], [-9.975, 2.686, 15.461], [-12.751, -2.187, 15.91], [-12.857, 2.229, 15.336], [-15.553, -2.826, 15.459], [-13.13, -4.915, 15.253], [-14.391, -0.052, 15.507], [-15.957, -5.605, 15.443], [-17.238, -0.632, 15.691], [-8.734, 2.344, 18.073], [-6.448, 0.35, 17.969], [-7.534, 5.106, 18.044], [-11.572, 1.96, 17.852], [-9.472, -0.322, 17.92], [-10.584, 4.591, 17.98], [-12.473, -0.639, 18.03], [-10.511, -2.91, 17.733], [-15.41, -1.271, 17.92], [-13.433, -3.52, 18.055], [-14.554, 1.434, 17.847], [-16.23, -3.997, 18.036], [-14.331, -6.131, 17.956], [-8.988, 4.097, 20.26], [-6.932, 1.95, 20.26], [-4.877, -0.197, 20.26], [-11.984, 3.56, 20.26], [-9.928, 1.414, 20.26], [-7.873, -0.733, 20.26], [-12.924, 0.877, 20.26], [-10.868, -1.27, 20.26], [-15.92, 0.34, 20.26], [-13.864, -1.807, 20.26], [-11.809, -3.954, 20.26], [-16.86, -2.344, 20.26], [-14.805, -4.49, 20.26], [-8.244, 0.877, 22.613], [-9.36, 5.707, 22.613], [-7.304, 3.56, 22.613], [-11.24, 0.34, 22.613], [-9.185, -1.807, 22.613], [-10.3, 3.024, 22.613], [-12.18, -2.344, 22.613], [-13.296, 2.487, 22.613], [-15.176, -2.88, 22.613], [-13.121, -5.027, 22.613], [-14.236, -0.197, 22.613], [-16.117, -5.564, 22.613], [-17.232, -0.733, 22.613]]}, "run_times": ["search of a film's placings with PET-MAD (124 atoms): 65 s on 16 vCPUs (Intel Xeon).", "r²SCAN+rVV10 relaxation of a slab, 5 runs (52 to 124 atoms): 48 to 459 s each on 16 vCPUs (AMD EPYC)."]}